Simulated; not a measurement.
{"material": "Rh(111) on WB(110) (α-MoB structure)", "family": "metal films on ceramics with which they would react", "design": {"metal": "Rh(111)", "substrate": "WB(110)"}, "interface": "Rh(111) on WB(110) (α-MoB structure)", "metal_structure": "fcc", "model": "A clean film on a clean face, at 0 K. It is strained to a common cell with at least six of its atoms to a layer, and never to a smaller one or a multiple of that, even where the two lattices match, so it usually meets the face at many different sites. The work of adhesion is the work to part them, or twice the metal's surface energy if that is less. The contact angle follows from it by the Young–Dupré equation.", "method": "r²SCAN+rVV10 with PAW at 450 eV, in the DFT code. The learned potential PET-MAD searched for the face's reconstruction and the film's placing, and DFT relaxed the lowest that it found, with the ceramic's lower half held and the film's outer layers rigid. There is no dipole correction. Each material's crystal and surface energy, and an insulator's band edges, were calculated once beforehand, and aren't among this design's timed runs.", "check_against_measurements": {"summary": "This method failed its check. On 45 pairs that would react, changes in the work of adhesion were 1.3 J/m² from those of liquid drops, mostly read at second hand, where 0.45 was allowed and predicting none gives 0.94. Under half of the large changes had the right sign. The drops' works were divided by 0.78, for temperature. A real drop lies on the products of its reaction, while this film lies on the unreacted crystal. The angle was not scored, and the height and any barrier are unchecked.", "properties": {}}, "caution": "Some of these results are doubtful; see the notes after them.", "work_of_adhesion_J_per_m2": 4.61, "work_to_part_J_per_m2": 4.61, "work_to_part_before_sides_relax_J_per_m2": 5.97, "work_to_part_by_PET_MAD_J_per_m2": 3.96, "given_back_as_sides_relax_J_per_m2": {"film": 0.88, "ceramic": 0.47}, "contact_angle_degrees": 43, "metal_surface_energy_J_per_m2": 2.67, "ceramic_surface_energy_mean_of_both_faces_J_per_m2": 2.87, "first_layer_above_highest_ceramic_atom_angstrom": 1.68, "first_layer_to_nearest_ceramic_atom": {"Rh–W": {"least_angstrom": 2.53, "mean_angstrom": 2.72, "film_atoms": 12, "film_atoms_near_the_least": 10, "near_means_within_angstrom": 0.35}, "Rh–B": {"least_angstrom": 2.07, "mean_angstrom": 2.44, "film_atoms": 12, "film_atoms_near_the_least": 8, "near_means_within_angstrom": 0.35}}, "in_the_top_angstrom_of_a_cell_of_the_bare_face": "4 B and 2 W", "area_angstrom2": 74.5, "film_principal_strains": [0.0496, -0.0479], "angle_as_laid_between_film_shortest_in_plane_bond_and_face_shortest_repeat_degrees": 32.5, "k_mesh": [6, 2, 1], "crystals": ["WB is indexed in I41/amd, with a = 3.124 Å, c = 16.869 Å, as DFT relaxed it. It started from the Crystallography Open Database's entry 9008954, which PET-MAD relaxed first."], "structure_relaxed_by_PET_MAD": {"cell_angstrom": [[-1.119, 4.273, 0.0], [-16.319, -4.273, 0.0], [0.0, 0.0, 27.254]], "elements": ["W", "W", "W", "W", "B", "B", "B", "B", "W", "W", "W", "W", "B", "B", "B", "B", "W", "W", "W", "W", "B", "B", "B", "B", "W", "W", "W", "W", "B", "B", "B", "B", "W", "W", "W", "W", "B", "B", "B", "B", "W", "W", "W", "W", "B", "B", "B", "B", "W", "W", "W", "W", "B", "B", "B", "B", "W", "W", "W", "W", "B", "B", "B", "B", "Rh", "Rh", "Rh", "Rh", "Rh", "Rh", "Rh", "Rh", "Rh", "Rh", "Rh", "Rh", "Rh", "Rh", "Rh", "Rh", "Rh", "Rh", "Rh", "Rh", "Rh", "Rh", "Rh", "Rh", "Rh", "Rh", "Rh", "Rh", "Rh", "Rh", "Rh", "Rh", "Rh", "Rh", "Rh", "Rh", "Rh", "Rh", "Rh", "Rh", "Rh", "Rh", "Rh", "Rh", "Rh", "Rh", "Rh", "Rh"], "positions_angstrom": [[-8.173, 1.287, 5.686], [-15.772, -2.986, 5.686], [-1.662, 2.989, 5.686], [-9.262, -1.284, 5.686], [-1.749, 0.703, 5.5], [-10.468, 0.703, 5.5], [-6.967, -0.702, 5.501], [-15.686, -0.702, 5.501], [-5.532, 0.845, 6.635], [-13.131, -3.428, 6.635], [-4.306, 3.43, 6.636], [-11.905, -0.843, 6.636], [-3.267, 1.396, 6.113], [-11.986, 1.396, 6.113], [-5.445, -1.394, 6.105], [-14.164, -1.394, 6.105], [-7.615, -0.868, 7.755], [-16.333, -0.868, 7.755], [-1.105, 0.868, 7.755], [-9.824, 0.868, 7.755], [-2.363, 2.806, 7.761], [-9.963, -1.468, 7.761], [-7.475, 1.467, 7.761], [-15.075, -2.806, 7.761], [-4.945, -1.295, 8.805], [-13.664, -1.295, 8.805], [-3.774, 1.295, 8.805], [-11.374, -2.978, 8.805], [-2.549, -0.668, 8.805], [-11.268, -0.668, 8.805], [-6.17, 0.668, 8.805], [-13.769, -3.606, 8.805], [-8.147, 1.287, 9.956], [-15.743, -2.992, 9.966], [-1.688, 2.988, 9.945], [-9.292, -1.283, 9.977], [-1.791, 0.679, 9.97], [-10.529, 0.673, 9.96], [-6.927, -0.676, 9.981], [-15.626, -0.676, 9.954], [-5.508, 0.861, 11.016], [-13.107, -3.418, 11.009], [-4.334, 3.43, 10.997], [-11.936, -0.866, 11.008], [-3.079, 1.479, 11.004], [-11.809, 1.468, 11.004], [-6.758, 2.81, 11.021], [-14.35, -1.475, 11.009], [-7.592, -0.845, 12.196], [-16.301, -0.855, 12.15], [-1.119, 0.844, 12.175], [-9.864, 0.846, 12.164], [-2.379, 2.796, 12.141], [-9.927, -1.455, 12.27], [-7.451, 1.486, 12.164], [-15.115, -2.826, 12.26], [-5.995, 3.023, 13.129], [-13.663, -1.276, 13.13], [-3.816, 1.278, 13.106], [-11.394, -3.021, 13.11], [-3.704, 3.598, 13.269], [-11.226, -0.73, 13.318], [-6.099, 0.692, 13.345], [-13.829, -3.563, 13.321], [-9.694, 3.175, 15.219], [-7.989, 1.335, 14.181], [-12.336, 2.533, 15.296], [-10.512, 0.705, 14.876], [-15.07, 1.705, 15.315], [-13.122, 0.005, 15.333], [-17.742, 0.991, 15.218], [-15.73, -0.731, 14.853], [-20.386, 0.144, 15.228], [-18.194, -1.389, 14.176], [-23.481, -0.454, 15.242], [-21.423, -2.311, 15.302], [-8.97, 0.501, 17.29], [-8.219, 2.963, 17.427], [-11.649, -0.201, 17.452], [-10.855, 2.272, 17.423], [-14.475, -0.94, 17.421], [-13.601, 1.568, 17.47], [-17.144, -1.602, 17.156], [-16.38, 0.851, 17.459], [-19.778, -2.312, 17.366], [-18.995, 0.185, 17.433], [-22.631, -3.087, 17.433], [-21.782, -0.575, 17.373], [-9.36, 1.968, 19.567], [-7.44, 0.187, 19.567], [-12.08, 1.256, 19.567], [-10.16, -0.525, 19.567], [-14.799, 0.544, 19.567], [-12.88, -1.237, 19.567], [-17.519, -0.169, 19.567], [-15.6, -1.949, 19.567], [-20.239, -0.881, 19.567], [-18.319, -2.662, 19.567], [-22.958, -1.593, 19.567], [-21.039, -3.374, 19.567], [-9.733, 3.392, 21.754], [-7.813, 1.612, 21.754], [-12.452, 2.68, 21.754], [-10.533, 0.9, 21.754], [-15.172, 1.968, 21.754], [-13.253, 0.187, 21.754], [-17.892, 1.256, 21.754], [-15.973, -0.525, 21.754], [-20.612, 0.543, 21.754], [-18.692, -1.237, 21.754], [-23.332, -0.169, 21.754], [-21.412, -1.949, 21.754]]}, "structure_relaxed_by_DFT": {"cell_angstrom": [[-1.119, 4.273, 0.0], [-16.319, -4.273, 0.0], [0.0, 0.0, 27.254]], "elements": ["W", "W", "W", "W", "B", "B", "B", "B", "W", "W", "W", "W", "B", "B", "B", "B", "W", "W", "W", "W", "B", "B", "B", "B", "W", "W", "W", "W", "B", "B", "B", "B", "W", "W", "W", "W", "B", "B", "B", "B", "W", "W", "W", "W", "B", "B", "B", "B", "W", "W", "W", "W", "B", "B", "B", "B", "W", "W", "W", "W", "B", "B", "B", "B", "Rh", "Rh", "Rh", "Rh", "Rh", "Rh", "Rh", "Rh", "Rh", "Rh", "Rh", "Rh", "Rh", "Rh", "Rh", "Rh", "Rh", "Rh", "Rh", "Rh", "Rh", "Rh", "Rh", "Rh", "Rh", "Rh", "Rh", "Rh", "Rh", "Rh", "Rh", "Rh", "Rh", "Rh", "Rh", "Rh", "Rh", "Rh", "Rh", "Rh", "Rh", "Rh", "Rh", "Rh", "Rh", "Rh", "Rh", "Rh"], "positions_angstrom": [[-8.173, 1.287, 5.686], [-15.772, -2.986, 5.686], [-1.662, 2.989, 5.686], [-9.262, -1.284, 5.686], [-1.749, 0.703, 5.5], [-10.468, 0.703, 5.5], [-6.967, -0.702, 5.501], [-15.686, -0.702, 5.501], [-5.532, 0.845, 6.635], [-13.131, -3.428, 6.635], [-4.306, 3.43, 6.636], [-11.905, -0.843, 6.636], [-3.267, 1.396, 6.113], [-11.986, 1.396, 6.113], [-5.445, -1.394, 6.105], [-14.164, -1.394, 6.105], [-7.615, -0.868, 7.755], [-16.333, -0.868, 7.755], [-1.105, 0.868, 7.755], [-9.824, 0.868, 7.755], [-2.363, 2.806, 7.761], [-9.963, -1.468, 7.761], [-7.475, 1.467, 7.761], [-15.075, -2.806, 7.761], [-4.945, -1.295, 8.805], [-13.664, -1.295, 8.805], [-3.774, 1.295, 8.805], [-11.374, -2.978, 8.805], [-2.549, -0.668, 8.805], [-11.268, -0.668, 8.805], [-6.17, 0.668, 8.805], [-13.769, -3.606, 8.805], [-8.158, 1.288, 9.949], [-15.748, -2.99, 9.96], [-1.677, 2.99, 9.939], [-9.287, -1.284, 9.966], [-1.787, 0.681, 9.97], [-10.528, 0.676, 9.951], [-6.933, -0.676, 9.98], [-15.628, -0.68, 9.951], [-5.503, 0.857, 11.011], [-13.098, -3.423, 11.003], [-4.338, 3.439, 10.992], [-11.944, -0.862, 11.002], [-3.092, 1.483, 10.989], [-11.822, 1.465, 10.981], [-6.75, 2.808, 10.999], [-14.336, -1.473, 10.989], [-7.59, -0.836, 12.182], [-16.282, -0.838, 12.134], [-1.128, 0.844, 12.164], [-9.883, 0.832, 12.138], [-2.376, 2.799, 12.143], [-9.914, -1.458, 12.283], [-7.456, 1.487, 12.159], [-15.128, -2.824, 12.28], [-6.004, 3.032, 13.112], [-13.659, -1.281, 13.125], [-3.812, 1.284, 13.106], [-11.391, -3.019, 13.108], [-3.695, 3.621, 13.257], [-11.196, -0.72, 13.325], [-6.114, 0.691, 13.337], [-13.852, -3.574, 13.335], [-9.673, 3.181, 15.184], [-7.998, 1.34, 14.155], [-12.334, 2.531, 15.285], [-10.526, 0.701, 14.91], [-15.068, 1.734, 15.312], [-13.123, 0.008, 15.322], [-17.766, 1.036, 15.194], [-15.728, -0.696, 14.905], [-20.418, 0.161, 15.216], [-18.194, -1.347, 14.154], [-23.447, -0.425, 15.229], [-21.426, -2.284, 15.284], [-8.933, 0.419, 17.334], [-8.176, 2.889, 17.404], [-11.634, -0.271, 17.439], [-10.829, 2.202, 17.387], [-14.435, -1.016, 17.42], [-13.578, 1.5, 17.459], [-17.105, -1.702, 17.295], [-16.356, 0.764, 17.414], [-19.768, -2.411, 17.368], [-18.969, 0.09, 17.407], [-22.583, -3.158, 17.42], [-21.748, -0.656, 17.382], [-9.334, 1.897, 19.552], [-7.415, 0.117, 19.552], [-12.054, 1.185, 19.552], [-10.135, -0.596, 19.552], [-14.774, 0.473, 19.552], [-12.854, -1.308, 19.552], [-17.494, -0.239, 19.552], [-15.574, -2.02, 19.552], [-20.213, -0.952, 19.552], [-18.294, -2.732, 19.552], [-22.933, -1.664, 19.552], [-21.014, -3.444, 19.552], [-9.708, 3.322, 21.739], [-7.788, 1.541, 21.739], [-12.427, 2.61, 21.739], [-10.508, 0.829, 21.739], [-15.147, 1.897, 21.739], [-13.228, 0.117, 21.739], [-17.867, 1.185, 21.739], [-15.947, -0.596, 21.739], [-20.586, 0.473, 21.739], [-18.667, -1.308, 21.739], [-23.306, -0.239, 21.739], [-21.387, -2.02, 21.739]]}, "notes_on_the_results": {"warnings": ["The first layer has been pulled out of shape. For 1 of its 12 Rh, the nearest atom of the film's other layers is 3.44 Å away, against 2.64 Å as it was laid. Parting the film just behind that layer wasn't calculated.", "By PET-MAD's energies of known phases, these two would react, by 0.21 eV an atom. This is their contact before any new phase has grown."]}, "run_times": ["search of a film's placings with PET-MAD (112 atoms): 83 s on 16 vCPUs (AMD EPYC).", "r²SCAN+rVV10 relaxation of a slab, 5 runs (48 to 112 atoms): 44 to 1,550 s each on 16 vCPUs (Intel Xeon)."]}